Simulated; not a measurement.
{"formula": "Hg3Te2Se", "space_group": "Imm2", "property": "orbital make-up of the electronic states", "method": {"name": "r²SCAN+rVV10, with Löwdin's projections of the states", "program": "our DFT code", "known_error": "In our tests on 61 crystals, our DFT code and VASP agreed within 0.05 eV on a centre and 1 point on a share nine times in ten, but another choice of orbitals often changes a share by 10 to 60% of itself, and typically moves a centre by 0.1 eV, or by 0.3 for an early metal's d and 0.7 for a metal's p."}, "notes": ["Our DFT code projects the states on free atoms' orbitals, made orthogonal by Löwdin's method, and our own script averages over energy, so counts and shares are approximate.", "A shell's centre is the mean energy of the middle 80% of its filled states, over all its element's atoms, and its marks are the means around their 10% and 90% points. Its count includes its share of the bonds, so a formally empty shell has one too.", "Energies are from the Fermi level, and states are counted down to −17 eV. A shell may have gaps between its marks, so its centre is a mean and needn't be a level. Weight in a distant band can pull a mark far out, and the centre too.", "Densities of states are of both spins, and are converged to about 5%, except beside narrow peaks and in dips. Those at the Fermi level are averaged over about 0.1 eV, so beside a steep edge they take in its tail.", "The rest of the states lies in shells that aren't named, such as most elements' outer s, or in no orbital, as between the atoms. Most metals' empty p shells aren't projected on, so their neighbours' counts and shares take in part of that weight.", "These states are calculated without spin–orbit coupling, which would split Hg 5d, Se 4p and Te 5p."], "caution": "The crystal's structure or ground state is in some doubt; see the notes after the results.", "values": {"filled_shells": {"Hg 5d": {"electrons_per_atom": 10.0, "centre_eV": -6.99, "lower_mark_eV": -7.3, "upper_mark_eV": -6.0}, "Te 5s": {"electrons_per_atom": 1.9, "centre_eV": -11.32, "lower_mark_eV": -11.8, "upper_mark_eV": -6.9}, "Te 5p": {"electrons_per_atom": 4.8, "centre_eV": -2.44, "lower_mark_eV": -6.2, "upper_mark_eV": -0.8}, "Se 4p": {"electrons_per_atom": 4.9, "centre_eV": -2.84, "lower_mark_eV": -6.5, "upper_mark_eV": -1.0}}, "states_at_the_fermi_level_per_eV_per_atom": 0.006, "mean_states_per_eV_per_atom_in_ranges_from_the_fermi_level": {"−1.5 to 0 eV": 0.53, "−0.3 to 0 eV": 0.11, "0 to 0.3 eV": 0.003, "0 to 1.5 eV": 0.082}, "shares_at_the_fermi_level_percent": {"Te 5p": 65, "Se 4p": 22, "Hg 5d": 10, "the rest": 3}, "states_at_the_fermi_level_per_eV_per_atom_of_its_element": {"Hg 5d": 0.001, "Te 5s": 0.0, "Te 5p": 0.011, "Se 4p": 0.007}}, "structure": {"cell": {"a": 4.53, "b": 13.592, "c": 6.381}, "sites": [["Hg", "2a", 0, 0, 0], ["Hg", "4d", 0, 0.3414, 0.0251], ["Te", "4d", 0, 0.166, 0.2644], ["Se", "2b", 0, 0.5, 0.2698]], "relaxed_in": "r²SCAN+rVV10", "starting_structure": "a calculated one from the Alexandria database"}, "ground_state": {"method": "r²SCAN+rVV10", "program": "our DFT code", "energy_above_hull_meV_per_atom": 14, "magnetic_order": "none"}, "notes_on_the_results": {"notes": ["Within 1.5 eV of the Fermi level the density of states, per eV and atom and averaged over about 0.1 eV, is highest (0.90) at −1.30 eV. It stays above half of that from −2.93 to −0.68 eV, which reaches beyond those 1.5 eV. Within 1.5 eV of the Fermi level it is lowest (0.002) at +0.10 eV.", "The remaining notes are on the crystal's structure and ground state.", "The ground state's bands, in r²SCAN+rVV10, touch or overlap only slightly, and that functional can close a real gap."]}, "run_times": {"this_property": ["Our DFT code, r²SCAN+rVV10 single point with density of states (6 atoms, 8×8×8 k-mesh, 15×15×15 k-mesh for the density of states): 50 s on 16 vCPUs (AMD EPYC)."]}}